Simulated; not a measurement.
{"molecule": "Si(CH2tBu)(OMe)3", "what": "How trimethoxy(neopentyl)silane ionises, takes up an electron and breaks into ions, in the gas", "formula": "C8H20O3Si", "ligands": {"CH2tBu": "neopentyl", "OMe": "methoxo"}, "about": "Each species is calculated as one molecule in vacuum, in its lowest form found. Molecules are chosen to fill series, and some have never been made.", "series": ["The ions of Si(OMe)3X, in the gas", "The ions of Si(CH2tBu)X3, in the gas", "Ions by the loss of X from Si(OMe)3X, in the gas", "Ions by the loss of CH2tBu from Si(CH2tBu)X3, in the gas", "Ions by the loss of OMe from Si(OMe)3X, in the gas", "Ions by the loss of X from Si(CH2tBu)X3, in the gas"], "method": {"program": "PySCF 2.15.1, with density fitting. Our own code converges most of its orbitals, by direct minimisation, moves the atoms, and does some of its sums in a faster order.", "structures": "Relaxed in ωB97X-D3(BJ) and def2-TZVP (def2-SVP on C and H past 12 atoms), with core potentials beyond Kr, and with diffuse s and p functions for an anion. Differences of its forces gave the harmonic vibrations. Hirshfeld's charges and spins rest on spherical, spin-restricted Hartree–Fock atoms in their ground configurations, with fractional fillings.", "search": "A neutral's shapes, conformers and spins were searched with the learned potential OrbMol-v2, and then with DFT. Each ion was relaxed in its likely spins, first in def2-SVP, from the neutral's structure, from forms that the potential proposed and, with up to 8 atoms, from stretched and bent ones. It's the lowest form that any start reached, even if its bonds changed. Other isomers weren't searched for, and may lie lower.", "energies": "Differences of single points on those structures, with all electrons and scalar relativity (X2C), in x2c-TZVPPall with diffuse s, p and d functions (on H, x2c-TZVPall with a diffuse s). Each electronic state is the lowest found in ωB97X-D3(BJ), and the other methods start from it. Open shells are unrestricted, and so is a singlet where that was found to lower it. The main method is ωB97M-V, whose VV10 term is added after convergence, and B2GP-PLYP is a double hybrid. Each species has the spin that is lowest in ωB97M-V, unless all three other functionals put another lower. PBE0, and r²SCAN more so, tend to spread a hole or an extra electron too widely, which makes such ions too stable. An anion counts only if it holds its electron, in ωB97M-V and at its own structure, since the energy of one that doesn't depends on the basis.", "shared_terms": "Every method's value includes the same spin–orbit shift, from two-component X2C with Boettger's screening, in a split-valence basis, with 30% exact and 70% non-collinear Slater exchange, whose spin part is scaled where a transition metal's spin would otherwise change. In tests that scaling itself lowered a state by up to 0.14 eV (2% of an ionisation energy), and which states had it isn't recorded. The shift can also miss much of a degenerate level's lowering, which matters most in small radicals of heavy metals. Adiabatic values and thresholds are for 0 K, with the same unscaled zero-point energies. Vertical ones have none. An affinity is positive where the anion lies below the neutral.", "neutrals_whose_search_was_refined_in_PBE0-D3(BJ)_in_dft": ["Si(CH2tBu)(OMe)3", "Si(OMe)3", "CH2tBu", "OCH3"]}, "checks_against_measurements": ["On 58 measured vertical ionisation energies of main-group molecules (all closed-shell, and mostly halides, hydrides and organics), ωB97M-V is off by a mean of 0.14 eV (1.3%), which passes the limit of 3% that was set beforehand, as do its trends. It had no case like this one, so this counts as unchecked.", "On 34 measured adiabatic ionisation energies of main-group molecules (mostly small hydrides, halides and alkyls, and none of Ga, In, Sn or Zn), ωB97M-V is off by a mean of 0.16 eV (1.6%), which passes the limit of 3% that was set beforehand, as do its trends. It had no case like this one, so this counts as unchecked.", "On 16 measured thresholds of dissociative ionisation (of halomethanes, three hydrides and three carbonyls), ωB97M-V is off by a mean of 0.25 eV (2.1%), which passes the limit of 3% that was set beforehand, as do its trends. It had no case like this one, so this counts as unchecked.", "Vertical affinities and the other thresholds have no check of their own."], "check_of_the_search": "120 of these molecules, of up to 25 atoms, were drawn at random and calculated again from other starts, with twice the search. Of 63 main-group ones, 59 kept their ionisation energies and adiabatic affinity within 0.05 eV (about 0.5% of an ionisation energy), and in 1 a value changed by over 0.2 eV or only one search found the ion. Of 57 with a transition metal, 54 kept their ionisation energies and adiabatic affinity within 0.05 eV (about 0.5% of an ionisation energy), and in none a value changed by over 0.2 eV or only one search found the ion.", "check_in_a_second_code": "Psi4 1.11 repeated ωB97M-V's single points for 56 small molecules drawn at random, from its own first guess and with no search for the electronic state. Of 99 adiabatic ionisation energies and affinities, 88 agree within 0.02 eV (about 0.2% of an ionisation energy, or 1% of an affinity), and 9 differ by over 0.1 eV. In 8 of those Psi4's total energies are the higher, as they would be if it stopped in a higher state. The median difference is 0.3 meV. ", "ionisation": {"vertical_ionisation_energy": {"eV": {"ωB97M-V": 9.81, "PBE0-D3(BJ)": 9.35, "r²SCAN-D4": 8.95, "B2GP-PLYP-D3(BJ)": 9.7}, "agreement": "They agree on its sign, and span 0.86 eV (9% of ωB97M-V's).", "of_which_eV": {"spin–orbit": 0.0}}, "adiabatic_ionisation_energy": {"eV": {"ωB97M-V": 8.86, "PBE0-D3(BJ)": 8.65, "r²SCAN-D4": 8.46, "B2GP-PLYP-D3(BJ)": 8.78}, "agreement": "They agree on its sign, and span 0.40 eV (5% of ωB97M-V's).", "of_which_eV": {"zero-point": -0.04, "spin–orbit": 0.0}}, "the_ion's_relaxation_from_the_neutral's_structure_in_ωB97M-V_eV": -0.92, "the_orbital_that_is_emptied_in_ωB97M-V": {"percent_on": {"C 2p": 46, "O 2p": 37, "H 1s": 10}, "rms_radius_Å": 2.3, "without_that_electron_it_is_a": "doublet"}}, "attachment": {"notes": ["At the neutral's structure, Si(CH2tBu)(OMe)3⁻ isn't bound in these calculations, so no vertical affinity is given.", "No form of Si(CH2tBu)(OMe)3⁻ was found that holds its electron and lies less than 1 eV above Si(CH2tBu)(OMe)3, in ωB97X-D3(BJ) and without zero-point energy."]}, "breaking": {"a_threshold_is": "The least energy that an electron has to bring, for two parts at rest in their lowest forms. An ion can appear later than that, since no barrier or rate of breaking is calculated, and attachment happens only at the molecule's resonances, which aren't calculated either. A negative threshold means that the step gives out energy. To break a bond into neutrals or an ion pair, an electron usually has to excite the molecule first, which can take several eV more than the energy given. Only the breaks that are listed were calculated, and another, such as one within a ligand or the loss of H2 or HX, may need less.", "breaks": [{"parts": [{"species": "Si(OMe)3", "name": "trimethoxosilicon", "spins": {"Si(OMe)3": "doublet", "Si(OMe)3⁺": "singlet", "Si(OMe)3⁻": "singlet"}, "in_ωB97M-V_eV": {"adiabatic ionisation energy": 5.95, "adiabatic electron affinity": 1.53}}, {"species": "CH2tBu", "name": "neopentyl radical", "spins": {"CH2tBu": "doublet", "CH2tBu⁺": "singlet", "CH2tBu⁻": "singlet"}, "in_ωB97M-V_eV": {"adiabatic ionisation energy, to CH2tBu⁺ (rearranged)": 6.37, "adiabatic electron affinity": 0.12}, "notes": ["CH2tBu⁺ has 1 stretched or broken C–C bond (2.40 Å) and 1 new C–C contact at a bonding distance (1.57 Å)."]}], "thresholds": [{"bond dissociation energy at 0 K": "Si(CH2tBu)(OMe)3 → Si(OMe)3 + CH2tBu", "eV": {"ωB97M-V": 4.13, "PBE0-D3(BJ)": 3.85, "r²SCAN-D4": 3.66, "B2GP-PLYP-D3(BJ)": 3.96}, "agreement": "They agree on its sign, and span 0.47 eV (11% of ωB97M-V's).", "of_which_eV": {"zero-point": -0.19, "spin–orbit": 0.0}}, {"dissociative ionisation": "e⁻ + Si(CH2tBu)(OMe)3 → Si(OMe)3⁺ + CH2tBu + 2 e⁻", "eV": {"ωB97M-V": 10.08, "PBE0-D3(BJ)": 10.02, "r²SCAN-D4": 9.87, "B2GP-PLYP-D3(BJ)": 9.93}, "agreement": "They agree on its sign, and span 0.21 eV (2% of ωB97M-V's).", "of_which_eV": {"zero-point": -0.13, "spin–orbit": 0.0}, "dissociation_energy_of_Si(CH2tBu)(OMe)3⁺_into_these_in_ωB97M-V_eV": 1.22}, {"dissociative ionisation": "e⁻ + Si(CH2tBu)(OMe)3 → Si(OMe)3 + CH2tBu⁺ (rearranged) + 2 e⁻", "eV": {"ωB97M-V": 10.5, "PBE0-D3(BJ)": 10.27, "r²SCAN-D4": 10.13, "B2GP-PLYP-D3(BJ)": 10.41}, "agreement": "They agree on its sign, and span 0.37 eV (4% of ωB97M-V's).", "of_which_eV": {"zero-point": -0.15, "spin–orbit": 0.0}, "dissociation_energy_of_Si(CH2tBu)(OMe)3⁺_into_these_in_ωB97M-V_eV": 1.63}, {"dissociative attachment": "e⁻ + Si(CH2tBu)(OMe)3 → Si(OMe)3⁻ + CH2tBu", "eV": {"ωB97M-V": 2.6, "PBE0-D3(BJ)": 2.55, "r²SCAN-D4": 2.43, "B2GP-PLYP-D3(BJ)": 2.66}, "agreement": "They agree on its sign, and span 0.23 eV (9% of ωB97M-V's).", "of_which_eV": {"zero-point": -0.26, "spin–orbit": 0.0}}, {"dissociative attachment": "e⁻ + Si(CH2tBu)(OMe)3 → Si(OMe)3 + CH2tBu⁻", "eV": {"ωB97M-V": 4.01, "PBE0-D3(BJ)": 3.88, "r²SCAN-D4": 3.7, "B2GP-PLYP-D3(BJ)": 3.93}, "agreement": "They agree on its sign, and span 0.31 eV (8% of ωB97M-V's).", "of_which_eV": {"zero-point": -0.24, "spin–orbit": 0.0}}, {"ion pair": "e⁻ + Si(CH2tBu)(OMe)3 → Si(OMe)3⁻ + CH2tBu⁺ (rearranged) + e⁻", "eV": {"ωB97M-V": 8.96, "PBE0-D3(BJ)": 8.96, "r²SCAN-D4": 8.91, "B2GP-PLYP-D3(BJ)": 9.12}, "agreement": "They agree on its sign, and span 0.21 eV (2% of ωB97M-V's).", "of_which_eV": {"zero-point": -0.21, "spin–orbit": 0.0}}]}, {"parts": [{"species": "Si(CH2tBu)(OMe)2", "name": "dimethoxo(neopentyl)silicon", "spins": {"Si(CH2tBu)(OMe)2": "doublet", "Si(CH2tBu)(OMe)2⁺": "singlet", "Si(CH2tBu)(OMe)2⁻": "singlet"}, "in_ωB97M-V_eV": {"adiabatic ionisation energy": 5.5, "adiabatic electron affinity": 1.35}}, {"species": "OCH3", "name": "methoxy radical", "spins": {"OCH3": "doublet", "OCH3⁺": "singlet", "OCH3⁻": "singlet"}, "in_ωB97M-V_eV": {"adiabatic ionisation energy, to OCH3⁺ (rearranged)": 7.17, "adiabatic electron affinity": 1.46}, "notes": ["OCH3⁺ has 1 stretched or broken C–H bond (1.89 Å) and 1 new O–H contact at a bonding distance (0.98 Å).", "In the search's def2-SVP, the lowest form with the neutral's bonds is a triplet 3.5 eV higher, which may not be a minimum."]}], "thresholds": [{"bond dissociation energy at 0 K": "Si(CH2tBu)(OMe)3 → Si(CH2tBu)(OMe)2 + OCH3", "eV": {"ωB97M-V": 5.28, "PBE0-D3(BJ)": 4.93, "r²SCAN-D4": 4.9, "B2GP-PLYP-D3(BJ)": 5.23}, "agreement": "They agree on its sign, and span 0.38 eV (7% of ωB97M-V's).", "of_which_eV": {"zero-point": -0.2, "spin–orbit": 0.0}}, {"dissociative ionisation": "e⁻ + Si(CH2tBu)(OMe)3 → Si(CH2tBu)(OMe)2⁺ + OCH3 + 2 e⁻", "eV": {"ωB97M-V": 10.78, "PBE0-D3(BJ)": 10.62, "r²SCAN-D4": 10.63, "B2GP-PLYP-D3(BJ)": 10.81}, "agreement": "They agree on its sign, and span 0.19 eV (2% of ωB97M-V's).", "of_which_eV": {"zero-point": -0.16, "spin–orbit": 0.0}, "dissociation_energy_of_Si(CH2tBu)(OMe)3⁺_into_these_in_ωB97M-V_eV": 1.92}, {"dissociative ionisation": "e⁻ + Si(CH2tBu)(OMe)3 → Si(CH2tBu)(OMe)2 + OCH3⁺ (rearranged) + 2 e⁻", "eV": {"ωB97M-V": 12.46, "PBE0-D3(BJ)": 12.3, "r²SCAN-D4": 12.34, "B2GP-PLYP-D3(BJ)": 12.4}, "agreement": "They agree on its sign, and span 0.16 eV (1% of ωB97M-V's).", "of_which_eV": {"zero-point": -0.08, "spin–orbit": 0.0}, "dissociation_energy_of_Si(CH2tBu)(OMe)3⁺_into_these_in_ωB97M-V_eV": 3.59}, {"dissociative attachment": "e⁻ + Si(CH2tBu)(OMe)3 → Si(CH2tBu)(OMe)2⁻ + OCH3", "eV": {"ωB97M-V": 3.93, "PBE0-D3(BJ)": 3.81, "r²SCAN-D4": 3.82, "B2GP-PLYP-D3(BJ)": 4.09}, "agreement": "They agree on its sign, and span 0.28 eV (7% of ωB97M-V's).", "of_which_eV": {"zero-point": -0.28, "spin–orbit": 0.0}}, {"dissociative attachment": "e⁻ + Si(CH2tBu)(OMe)3 → Si(CH2tBu)(OMe)2 + OCH3⁻", "eV": {"ωB97M-V": 3.82, "PBE0-D3(BJ)": 3.56, "r²SCAN-D4": 3.51, "B2GP-PLYP-D3(BJ)": 3.73}, "agreement": "They agree on its sign, and span 0.31 eV (8% of ωB97M-V's).", "of_which_eV": {"zero-point": -0.22, "spin–orbit": 0.0}}, {"ion pair": "e⁻ + Si(CH2tBu)(OMe)3 → Si(CH2tBu)(OMe)2⁺ + OCH3⁻ + e⁻", "eV": {"ωB97M-V": 9.32, "PBE0-D3(BJ)": 9.24, "r²SCAN-D4": 9.25, "B2GP-PLYP-D3(BJ)": 9.31}, "agreement": "They agree on its sign, and span 0.08 eV (1% of ωB97M-V's).", "of_which_eV": {"zero-point": -0.19, "spin–orbit": 0.0}}]}], "notes": ["In ωB97M-V the lowest dissociative ionisation here is e⁻ + Si(CH2tBu)(OMe)3 → Si(OMe)3⁺ + CH2tBu + 2 e⁻, at 10.08 eV. It's the lowest in the other methods too.", "In ωB97M-V the lowest dissociative attachment here is e⁻ + Si(CH2tBu)(OMe)3 → Si(OMe)3⁻ + CH2tBu, at 2.60 eV. It's the lowest in the other methods too."]}, "structures": [{"species": "Si(CH2tBu)(OMe)3", "spin": "singlet", "in_ωB97X-D3(BJ)": {"parts": [{"part": "Si", "count": 1, "Hirshfeld_charge_e": 0.51}, {"part": "CH2tBu", "count": 1, "distances_Å": {"Si–C": 1.859}, "Hirshfeld_charge_e": -0.06}, {"part": "OMe", "count": 1, "distances_Å": {"Si–O": 1.648}, "Hirshfeld_charge_e": -0.15}, {"part": "OMe", "count": 2, "distances_Å": {"Si–O": 1.636}, "Hirshfeld_charge_e": -0.14}], "angles_degrees": {"C–Si–O": [108, 109, 116], "O–Si–O": [105, 108, 111]}, "zero_point_energy_eV": 7.641, "atoms_Å": "Si 0.000 0.000 0.000; C 3.051 0.941 1.343; C 1.975 1.974 0.975; C 2.096 3.178 1.922; C 2.198 2.445 -0.470; C 0.565 1.358 1.137; H 4.056 1.390 1.283; H 2.909 0.573 2.374; H 3.024 0.078 0.661; H 1.930 2.876 2.969; H 3.098 3.635 1.855; H 1.353 3.953 1.672; H 1.409 3.145 -0.786; H 3.170 2.957 -0.563; H 2.190 1.599 -1.174; H 0.452 0.982 2.171; H -0.190 2.159 1.033; C -2.511 0.045 0.934; O -1.352 -0.706 0.626; H -3.329 -0.652 1.172; H -2.825 0.675 0.082; H -2.347 0.699 1.808; C -0.738 -0.125 -2.561; O -0.318 0.665 -1.460; H -1.652 -0.695 -2.321; H -0.954 0.546 -3.407; H 0.048 -0.836 -2.861; C 1.272 -2.264 0.714; O 1.052 -1.232 -0.233; H 1.788 -1.879 1.611; H 1.911 -3.029 0.249; H 0.323 -2.729 1.024"}}, {"species": "Si(CH2tBu)(OMe)3⁺", "spin": "doublet", "⟨S²⟩_in_ωB97M-V": 0.75, "starts_relaxed": {"by the learned potential": 40, "by DFT": 2}, "in_ωB97X-D3(BJ)": {"parts": [{"part": "Si", "count": 1, "Hirshfeld_charge_e": 0.61, "Hirshfeld_spin": 0.14}, {"part": "CH2tBu", "count": 1, "distances_Å": {"Si–C": 2.119}, "Hirshfeld_charge_e": 0.42, "Hirshfeld_spin": 0.67}, {"part": "OMe", "count": 3, "distances_Å": {"Si–O": 1.596}, "Hirshfeld_charge_e": -0.01, "Hirshfeld_spin": 0.08}], "angles_degrees": {"C–Si–O": [98, 103, 106], "O–Si–O": [115, 116]}, "zero_point_energy_eV": 7.604, "atoms_Å": "Si 0.000 0.000 0.000; C 3.264 1.114 1.187; C 2.144 2.060 0.745; C 2.245 3.397 1.573; C 2.253 2.394 -0.747; C 0.786 1.589 1.161; H 4.242 1.593 1.031; H 3.181 0.859 2.255; H 3.251 0.187 0.596; H 2.151 3.219 2.654; H 3.245 3.812 1.373; H 1.490 4.131 1.257; H 1.414 3.020 -1.088; H 3.188 2.940 -0.939; H 2.281 1.475 -1.351; H 0.701 1.131 2.157; H -0.068 2.236 0.895; C -2.492 0.106 1.114; O -1.166 -0.436 0.999; H -3.130 -0.678 1.544; H -2.878 0.404 0.129; H -2.479 0.973 1.792; C -0.032 0.545 -2.699; O -0.455 0.728 -1.337; H -0.902 0.217 -3.283; H 0.328 1.508 -3.085; H 0.767 -0.208 -2.764; C 1.488 -2.177 0.708; O 1.183 -1.056 -0.144; H 2.223 -1.868 1.465; H 1.922 -2.960 0.073; H 0.578 -2.552 1.197"}}], "run_times": ["ωB97X-D3(BJ) relaxations of a neutral species, with its vibrations, and its single points in four functionals and with spin–orbit coupling, and its ions at that structure, its Hartree–Fock orbitals and its dipole in small fields, in PySCF, 2 runs (27 to 32 atoms): 1,151 to 1,924 s each on 16 vCPUs (AMD EPYC).", "search over the ions' shapes, conformers and spins, with the learned potential OrbMol-v2, 5 runs (5 to 32 atoms): 34 to 290 s each on 4 vCPUs (AMD EPYC).", "ωB97X-D3(BJ) relaxations of a cation, with its vibrations, and its single points in four functionals and with spin–orbit coupling, in PySCF, 2 runs (27 to 32 atoms): 903 to 2,533 s each on 16 vCPUs (AMD EPYC, Intel Xeon).", "ωB97X-D3(BJ) relaxations of an anion, in PySCF (32 atoms): 1,053 s on 16 vCPUs (AMD EPYC).", "ωB97X-D3(BJ) relaxations of a neutral species, with its vibrations, and its single points in four functionals and with spin–orbit coupling, and its ions at that structure, its Hartree–Fock orbitals and its dipole in small fields, in PySCF (16 atoms): 677 s on 8 vCPUs (Intel Xeon).", "ωB97X-D3(BJ) relaxations of a cation, with its vibrations, and its single points in four functionals and with spin–orbit coupling, in PySCF (16 atoms): 380 s on 8 vCPUs (AMD EPYC).", "ωB97X-D3(BJ) relaxations of an anion, with its vibrations, and its single points in four functionals and with spin–orbit coupling, in PySCF (16 atoms): 639 s on 8 vCPUs (AMD EPYC).", "ωB97X-D3(BJ) relaxations of a neutral species, with its vibrations, and its single points in four functionals and with spin–orbit coupling, and its ions at that structure, its Hartree–Fock orbitals and its dipole in small fields, in PySCF, 2 runs (5 to 16 atoms): 64 to 777 s each on 4 vCPUs (AMD EPYC).", "ωB97X-D3(BJ) relaxations of a cation, with its vibrations, and its single points in four functionals and with spin–orbit coupling, in PySCF, 2 runs (5 to 16 atoms): 71 to 283 s each on 4 vCPUs (AMD EPYC).", "ωB97X-D3(BJ) relaxations of an anion, with its vibrations, and its single points in four functionals and with spin–orbit coupling, in PySCF, 2 runs (5 to 16 atoms): 70 to 432 s each on 4 vCPUs (AMD EPYC).", "search over shapes, conformers and spins, with the learned potential OrbMol-v2 (27 atoms): 73 s on 4 vCPUs (AMD EPYC).", "ωB97X-D3(BJ) relaxations of an anion, with its vibrations, and its single points in four functionals and with spin–orbit coupling, in PySCF (27 atoms): 1,247 s on 16 vCPUs (AMD EPYC)."]}